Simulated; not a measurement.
{"formula": "NaBiMgCl6", "space_group": "P-31c", "property": "refractive index and optical absorption", "method": {"name": "r²SCAN with spin–orbit coupling, by independent particles, with the shift that would give HSE06's gap without the coupling, and without excitons, local fields or phonons", "program": "dft", "known_error": "In our tests it missed 15 measured gaps of compounds of Tl, Pb or Bi by 0.4 eV on average, mostly too low, and eight refractive indices were 4% too high."}, "notes": ["Each transition is smeared by 0.1 eV, which limits how well an onset is placed.", "The remaining notes are on the crystal's structure and ground state.", "Without spin–orbit coupling, the gap in r²SCAN+rVV10 of a compound of Pb, Bi or Po can be far wider than the real one, as it is in PbTe and Bi₂Te₃.", "With spin–orbit coupling a gap in r²SCAN+rVV10 is usually too narrow, so it needn't be nearer the real one than the gap without."], "values": {"refractive_index_at_long_wavelengths": 1.92, "electronic_permittivity": 3.67, "refractive_index_at_589_nm": 1.99, "refractive_index_at_589_nm_by_polarisation": {"across c": 2.01, "along c": 1.94}, "birefringence_at_long_wavelengths": 0.064, "birefringence_at_589_nm": 0.073, "abbe_number": 16, "onset_of_direct_absorption_at_1_per_μm_eV": 3.95, "onset_above_band_gap_eV": 0.03, "onset_of_direct_absorption_at_10_per_μm_eV": 3.95, "direct_absorption_at_589_nm_per_μm": 0, "efficiency_of_an_ideal_solar_cell_0.5_μm_thick_by_direct_absorption_percent": 0.0}, "structure": {"cell": {"a": 6.669, "c": 11.983}, "sites": [["Na", "2b", 0, 0, 0], ["Bi", "2c", "1/3", "2/3", 0.25], ["Mg", "2d", "2/3", "1/3", 0.25], ["Cl", "12i", 0.0247, 0.3635, 0.6285]], "relaxed_in": "r²SCAN+rVV10", "starting_structure": "a calculated one from the Alexandria database"}, "ground_state": {"method": "r²SCAN+rVV10", "program": "dft", "energy_above_hull_meV_per_atom": 1, "magnetic_order": "none"}, "notes_on_the_results": {"notes": ["Every transition is moved up by 0.54 eV, which without the coupling would make the least direct gap 5.01 eV, as in HSE06. The coupling narrows r²SCAN's least direct gap by 1.05 eV, to 3.42 eV, which the shift makes 3.95 eV. It narrows r²SCAN's band gap by 0.93 eV, and the same change turns the 4.85 eV in HSE06 into 3.92 eV.", "All polarisations reach 1 per μm together, at 3.95 eV.", "Up to 11 eV, the mean ε₂, smoothed by 0.1 eV, has peaks of 4.9 at 4.1 eV, 4.2 at 5.2 eV, 4.3 at 5.9 eV and 5.0 at 7.1 eV.", "Without the coupling, by the same functional and shift, absorption would reach 1 per μm at 5.01 eV, which is 0.16 eV above its band gap of 4.85 eV; the spread between polarisations would be 0.09 eV; the index at 589 nm would be 1.93; the Abbe number would be 23.7; a film's efficiency would be 0.0%."]}, "run_times": {"this_property": ["r²SCAN single point, 2 runs (18 atoms): 19 s (32 k-points) and 40 s (144 k-points) on 4 vCPUs (Intel Xeon).", "r²SCAN single point with band energies (18 atoms, 32 k-points, bands at 25 k-points): 13 s on 16 vCPUs (Intel Xeon).", "r²SCAN single point with band energies, 2 runs (18 atoms, 32 k-points): 26 s (bands at 6 k-points) and 39 s (bands at 21 k-points) on 4 vCPUs (Intel Xeon).", "HSE06 single point with band energies (18 atoms, 18 k-points, bands at 4 k-points): 65 s on 16 vCPUs (Intel Xeon).", "r²SCAN+SOC single point with band energies (18 atoms, 32 k-points, with a search for the band edges over many further k-points): 19 s on 16 vCPUs (Intel Xeon).", "r²SCAN+SOC single point with independent-particle optics (18 atoms, 75 k-points, 2,025-point k-mesh for the optics, 320 bands): 7.5 min on 16 vCPUs (AMD EPYC).", "r²SCAN single point with independent-particle optics (18 atoms, 75 k-points, 2,025-point k-mesh for the optics, 160 bands): 2.0 min on 16 vCPUs (Intel Xeon).", "r²SCAN single point with independent-particle optics (18 atoms, 48 k-points, 160 bands, k·p interpolation between the k-points): 99 s on 4 vCPUs (Intel Xeon).", "Together these used 3.2 vCPU-hours."]}}